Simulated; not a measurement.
{"formula": "HfCoRhIn", "space_group": "F-43m", "property": "plasma frequency and Fermi velocity", "method": {"name": "r²SCAN", "program": "The DFT code and BoltzTraP2 26.3.1", "known_error": "In our tests on 28 metals, its plasma frequencies missed the measured ones by 13% in the median and were mostly too high, most of all in the magnets Fe and FeSn, at 1.7 and 2.6 times the measured."}, "notes": ["BoltzTraP2 interpolated the bands from 168 irreducible k-points. The sums over the Fermi surface are at 300 K, without spin–orbit coupling, averaged over magnetic domains. The plasma frequency is Drude's, unscreened. All electrons are taken to have one mean free path λ, which isn't calculated. Correlations that make electrons heavier are left out.", "These are the figures of the magnetic order that is given, and can change much with that order.", "The remaining notes are on the crystal's structure and ground state.", "r²SCAN can give a metal moments that are too large, or that the real one lacks, and can choose the wrong order."], "structure": {"cell": {"a": 6.36}, "sites": [["Hf", "4a", 0, 0, 0], ["Co", "4c", 0.25, 0.25, 0.25], ["Rh", "4d", 0.75, 0.75, 0.75], ["In", "4b", 0.5, 0.5, 0.5]], "relaxed_in": "r²SCAN", "starting_structure": "a calculated one from the Alexandria database"}, "values": {"plasma_frequency_eV": 3.58, "rms_fermi_velocity_1e5_m_per_s": 5.2, "resistivity_times_mean_free_path_1e-16_ohm_m2": 20.3}, "ground_state": {"method": "r²SCAN", "program": "dft", "energy_above_hull_meV_per_atom": 0, "magnetic_order": "antiferromagnetic"}, "notes_on_the_results": {"notes": ["On their own k-mesh, these sums have 0.29 states per eV and atom at the Fermi level."]}, "run_times": {"this_property": ["r²SCAN single point with band energies, 3 runs (8 atoms, 640 k-points, spin-polarised): from 19 s (bands at 72 k-points) to 49 s (bands at 320 k-points) on 16 vCPUs (AMD EPYC), summing to 95 s.", "BoltzTraP2, band interpolation and Boltzmann transport, 2 runs (8 atoms, 8 bands): 7 s (72 irreducible k-points) and 8 s (168 irreducible k-points) on 4 vCPUs (AMD EPYC).", "Together these used 26 vCPU-minutes."]}}